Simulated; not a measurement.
{"material": "amorphous Al₃₉Zr₃₉Ga₁₇Ti₅ oxide", "nominal_atomic_percent": {"Al": 14.34, "Ga": 6.25, "O": 63.24, "Ti": 1.84, "Zr": 14.34}, "how_its_cells_were_made": "The learned potential PET-MAD-S 1.6 cooled 6 melts of about 99 atoms (starting temperature 3300 to 4300 K) at 72 to 96 K/ps, with its pressure corrected to DFT's, to 45% of their starting temperature, and then to 300 K in a few ps. VASP, in r²SCAN+rVV10 without spin, then relaxed each glass's atoms and volume at 0 K. Springs kept the hot anions from pairing. So fast a quench leaves more disorder than a real glass has, and the composition may really crystallise or unmix.", "cell": "Number 1 of 6. One cell's values scatter about the glass's.", "atoms_in_the_cell": {"Al": 14, "Ga": 6, "O": 62, "Ti": 2, "Zr": 14}, "structure": {"method": "A learned potential's quench, last relaxed in r²SCAN+rVV10 by our DFT code.", "cubic_cell_side_angstrom": 10.556, "positions_angstrom": {"Al": [[10.49, 9.27, 5.3], [0.97, 6.4, 5.16], [3.46, 6.04, 6.58], [4.33, 5.67, 3.47], [6.05, 7.94, 7.92], [5.85, 9.9, 10.27], [0.96, 0.59, 10.43], [2.05, 2.05, 2.18], [9.43, 3.02, 2.09], [0.78, 6.41, 10.49], [2.06, 0.2, 4.49], [8.07, 3.05, 6.99], [0.62, 4.39, 6.89], [4.18, 8.87, 5.76]], "Ga": [[7.33, 6.13, 10.03], [5.8, 3.29, 4.91], [6.86, 1.37, 2.45], [4.35, 3.19, 7.61], [8.77, 10.23, 9.59], [2.63, 3.31, 4.98]], "O": [[2.73, 6.58, 3.29], [4.95, 5.78, 1.66], [1.94, 0.61, 1.26], [10.29, 5.92, 6.45], [8.71, 1.53, 2.81], [0.96, 4.63, 8.67], [8.98, 9.83, 4.63], [6.15, 1.68, 4.12], [9.62, 0.65, 8.32], [7.72, 3.08, 8.69], [0.45, 7.46, 9.16], [5.83, 6.82, 9.29], [7.9, 6.78, 3.99], [2.58, 3.32, 1.06], [10.42, 8.63, 6.94], [3.21, 7.67, 9.0], [2.43, 5.72, 0.22], [0.29, 5.4, 3.68], [7.03, 10.11, 2.83], [10.01, 10.38, 0.48], [8.41, 4.4, 2.54], [1.03, 0.05, 5.91], [4.54, 5.45, 5.29], [4.26, 2.86, 5.8], [0.57, 3.02, 2.52], [4.86, 7.4, 6.67], [8.83, 5.66, 9.12], [6.74, 4.45, 10.53], [4.57, 3.38, 9.6], [0.76, 10.11, 3.37], [2.57, 1.7, 3.85], [9.79, 3.31, 7.38], [8.82, 8.36, 2.17], [7.0, 4.2, 6.07], [5.81, 9.55, 5.66], [2.01, 5.05, 5.79], [7.88, 1.53, 6.24], [0.8, 2.26, 9.67], [7.54, 6.43, 1.32], [4.62, 0.62, 10.18], [2.89, 1.99, 8.17], [3.15, 4.17, 3.4], [5.39, 7.31, 3.83], [3.59, 4.86, 7.91], [2.31, 7.42, 6.26], [0.65, 7.17, 1.6], [3.15, 8.38, 1.16], [1.59, 10.39, 8.94], [8.95, 2.66, 0.45], [5.72, 8.54, 0.8], [5.93, 4.59, 3.6], [10.44, 5.03, 0.67], [5.51, 1.67, 7.91], [5.59, 9.48, 8.59], [0.41, 7.85, 4.33], [6.15, 2.69, 1.5], [1.26, 2.79, 6.16], [3.15, 9.37, 4.33], [8.24, 8.53, 9.1], [7.23, 0.43, 10.43], [7.4, 7.21, 6.94], [3.43, 9.84, 7.08]], "Ti": [[4.21, 0.47, 8.37], [6.6, 4.62, 1.8]], "Zr": [[2.54, 3.7, 9.66], [9.32, 7.25, 7.85], [6.72, 8.05, 2.49], [6.47, 6.25, 5.36], [6.3, 2.44, 9.95], [9.46, 10.18, 2.52], [1.83, 8.58, 7.96], [7.21, 0.17, 5.09], [4.14, 7.05, 0.09], [0.73, 1.38, 7.58], [9.64, 3.72, 9.54], [1.69, 4.94, 2.19], [9.39, 6.35, 2.62], [2.02, 8.36, 2.72]]}}, "density": {"method": "The volume that VASP's r²SCAN+rVV10 gave after the learned potential's quench.", "known_error": "It was 4% from the measured density (root mean square) in 45 oxide glasses and dense films.", "g_per_cm3": 4.46}, "thermal_conductivity": {"method": "Calculated by the harmonic theory of Allen and Feldman, in r²SCAN+rVV10 without spin, by our plane-wave PAW DFT code. That relaxed the cell's atoms again at its volume, to 0.003 eV/Å, and found its force constants by perturbation theory, at 500 eV and Γ. They were interpolated to 4×4×4 wavevectors, with the long-ranged forces of the Born charges. A mode's diffusivity sums its couplings to the others by the heat flux, and we gave that sum's delta function a Gaussian's standard deviation of 1.3 meV, which is four spacings of the lower half of the modes. The modes have Bose–Einstein statistics, and the structure is frozen at every temperature. Anharmonicity, the long free paths of sound waves, any electrons' heat and a film's interfaces are left out.", "known_error": "It usually reads low, and it failed its check on films. For about 55 bulk oxide glasses at room temperature, it gave a median 0.8 of the measured value, and 0.65 to 1.1 for eight in ten. About a quarter of those were measured as diffusivities, which we multiplied by our own heat capacities. For 19 oxide and nitride films the median was 0.8 too, but that range was 0.5 to 1.6, and it predicted the changes between one laboratory's films no better than assuming none. In–Zn and In–Ga–Zn oxides read 0.45 to 0.75, and no oxide of Hf or Zr could be checked. Other temperatures are nearly unchecked, and the cold values can be much lower still, as Si₃N₄'s was at 100 K.", "at_300_k_w_per_m_k": 1.02, "along_x_y_and_z_at_300_k_w_per_m_k": [1.01, 1.03, 1.0], "by_temperature_w_per_m_k": {"100 K": 0.472, "150 K": 0.677, "200 K": 0.828, "250 K": 0.937, "300 K": 1.02, "400 K": 1.12, "500 K": 1.18, "600 K": 1.21}}, "dielectric_response": {"method": "Perturbation theory in r²SCAN+rVV10 by our DFT code, on a shifted 2×2×2 mesh, with the ions' part from the harmonic modes at Γ. One soft mode can dominate that part in a cell.", "known_error": "These weren't themselves checked against measurements. In 356 oxide cells both constants were a median 2% above those of a method in VASP, whose static constant erred by about 25% against measured oxides. That one was 1.6 to 1.8 times too high for five of nine films with much La or Zr, and only 0.4 to 0.6 of the four highest measured constants, those of Nb₂O₅, SrTa₂O₆, LaLuO₃ and a bismuth borate.", "electronic_dielectric_constant": 3.78, "static_dielectric_constant": 16.1, "mean_born_charges_e": {"Al": 2.96, "Ga": 3.01, "O": -2.2, "Ti": 4.41, "Zr": 4.85}}, "run_times": ["r²SCAN+rVV10 relaxation, perturbation theory with a field and Allen–Feldman sums in our DFT code (98 atoms): 471 s on 16 vCPUs (AMD EPYC)."]}